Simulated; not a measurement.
{"formula": "Fe3Ni3P2", "space_group": "C2", "property": "band gap", "method": {"name": "HSE06, without phonons or spin–orbit coupling", "program": "dft", "known_error": "In our tests HSE06 closed several narrow gaps, of up to 0.3 eV, and an optical one of 0.75 eV. A zero can also be false where the real crystal has a lower symmetry."}, "notes": ["The run keeps the crystal's symmetry, so it could miss a gap that needs orbitals or charges to order.", "The remaining notes are on the crystal's structure and ground state.", "r²SCAN puts the magnetic metals Cr, Fe and Co too low in energy beside many of their compounds, so one that has been made can seem unstable, most of all where that element is among its competing phases.", "r²SCAN can give a metal moments that are too large, or that the real one lacks, and can choose the wrong order."], "structure": {"cell": {"a": 12.639, "b": 4.437, "c": 8.928, "beta": 134.71}, "sites": [["Fe", "4c", 0.0326, 0, 0.1757], ["Fe", "4c", 0.0772, 0.1934, 0.6849], ["Fe", "4c", 0.1073, 0.7536, 0.5278], ["Ni", "4c", 0.1353, 0.4531, 0.1037], ["Ni", "4c", 0.1687, 0.7139, 0.888], ["Ni", "4c", 0.2204, 0.2351, 0.5539], ["P", "4c", 0.0507, 0.4947, 0.2591], ["P", "4c", 0.2072, 0.9566, 0.1557]], "relaxed_in": "r²SCAN", "starting_structure": "a calculated one from the Materials Project"}, "values": {"band_gap_eV": 0.0}, "ground_state": {"method": "r²SCAN", "program": "dft", "energy_above_hull_meV_per_atom": 4, "band_gap_eV": 0.0, "magnetic_order": "antiferromagnetic"}, "run_times": {"this_property": ["HSE06 single point with band energies (32 atoms, 40 k-points, bands at 9 k-points, spin-polarised): 4.4 min on 32 vCPUs (Intel Xeon).", "HSE06 single point (32 atoms, 40 k-points, spin-polarised): 1.9 min on 16 vCPUs (AMD EPYC).", "Together these used 2.9 vCPU-hours."]}}